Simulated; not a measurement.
{"formula": "K2Ni(SeO4)2·6H2O", "space_group": "P2_1/c", "property": "effective masses", "method": {"name": "r²SCAN+U without spin–orbit coupling or phonons, as the bare bands' conductivity masses, averaged over each edge's carriers at 300 K", "program": "The DFT code and BoltzTraP2 26.3.1"}, "notes": ["A carrier's mass is the harmonic mean over directions.", "The distance to the next band is the least at one k-point, among the states within 0.1 eV of the edge.", "A density-of-states mass is that of one band with both spins which would hold as many carriers.", "The moments are held in their order, which a real crystal may have lost at 300 K. Another order, even of nearly the same energy, can halve or double a heavy mass.", "Values are capped at 50 mₑ. A heavier mass is only rough, and the interpolation's noise can make it far too light.", "These masses can depend strongly on the U, and with the same U two codes differed by a quarter in one of our tests. Real carriers in such a crystal may hop as small polarons, which are left out.", "Coordinates of k are in the reciprocal axes of the conventional cell.", "The remaining notes are on the crystal's structure and ground state.", "In our tests on oxides of divalent Mn or Ni, the gap in r²SCAN with a U was mostly too narrow, by up to 1.8 eV.", "r²SCAN+U can choose the wrong magnetic order, or give one to a crystal that really has none."], "caution": "Some of these results are doubtful; see the notes after them.", "structure": {"cell": {"a": 6.252, "b": 12.3, "c": 9.102, "beta": 104.12}, "sites": [["K", "4e", 0.3408, 0.1616, 0.6394], ["Ni", "2a", 0, 0, 0], ["H", "4e", 0.0058, 0.1864, 0.8628], ["H", "4e", 0.0718, 0.5973, 0.7624], ["H", "4e", 0.095, 0.1217, 0.2489], ["H", "4e", 0.3147, 0.082, 0.2103], ["H", "4e", 0.3324, 0.6396, 0.5283], ["H", "4e", 0.3365, 0.5542, 0.401], ["Se", "4e", 0.2761, 0.6329, 0.0859], ["O", "4e", 0.033, 0.675, 0.1055], ["O", "4e", 0.0364, 0.1119, 0.8347], ["O", "4e", 0.1654, 0.1093, 0.1652], ["O", "4e", 0.2499, 0.5667, 0.926], ["O", "4e", 0.2957, 0.5638, 0.4978], ["O", "4e", 0.3928, 0.5517, 0.2267], ["O", "4e", 0.4409, 0.7383, 0.0889]], "relaxed_in": "r²SCAN+U (U = 2.4 eV on Ni)", "starting_structure": "a calculated one from the Materials Project"}, "values": {"electron_mass_mₑ": 0.63, "electron_masses_by_direction_mₑ": {"along a": 0.61, "normal to the ab plane": 0.63, "along b": 0.65}, "electron_density_of_states_mass_mₑ": 0.55, "effective_density_of_conduction_states_at_300_K_per_cm3": 1e+19, "conduction_bottom_at": "Γ", "distance_to_the_next_conduction_band_of_its_spin_eV": 0.5, "distance_to_the_conduction_bottom_of_the_other_spin_eV": 0.01, "hole_mass_mₑ": 9.0, "hole_masses_by_direction_mₑ": {"along a": 3.3, "normal to the ab plane": 40, "along b": "over 50"}, "hole_density_of_states_mass_mₑ": 5.8, "effective_density_of_valence_states_at_300_K_per_cm3": 3.5e+20, "valence_top_at": "zone-boundary point k = (0.5, 0, 0)", "distance_to_the_next_valence_band_of_its_spin_eV": 0.0, "distance_to_the_valence_top_of_the_other_spin_eV": 0.31}, "ground_state": {"method": "r²SCAN+U", "program": "dft", "energy_above_hull_meV_per_atom": 0, "magnetic_order": "ferromagnetic", "kind_of_order_is_decided_in_this_method": false}, "notes_on_the_results": {"notes": ["Holes, whose edge lies at the zone-boundary point k = (0.5, 0, 0): 3.31 mₑ along a, 39.6 normal to the ab plane and 170 along b, with a harmonic mean of 8.99. Their density-of-states mass, that of one band with both spins which would hold as many carriers as all their valleys do, is 5.84 mₑ. At the edge's own wavevector, the next band of its spin lies 0.02 eV lower. Among the states within 0.1 eV of the edge, that vertical distance falls to zero. The other spin's edge lies about 0.31 eV lower.", "The remaining notes are on the crystal's structure and ground state.", "The magnetic order is undecided, since the lowest states are too close to rank with confidence."], "on_the_method": {"known_error": "We have no test on magnets or on bands as narrow as its holes', whose masses depend strongly on the functional and the U, and whose real carriers often hop as small polarons."}}, "run_times": {"this_property": ["r²SCAN+U single point with band energies, 6 runs (62 atoms, 63 k-points, spin-polarised): from 49 s (bands at 32 k-points) to 4.2 min (bands at 320 k-points) on 16 vCPUs (AMD EPYC), summing to 16 min.", "BoltzTraP2, band interpolation and Boltzmann transport (62 atoms, 10 bands, 432 irreducible k-points): 9 s on 4 vCPUs (AMD EPYC).", "Together these used 4.2 vCPU-hours."]}}